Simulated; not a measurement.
{"formula": "TiTaCrIr", "space_group": "F-43m", "property": "optical response and colour of a metal", "method": {"name": "r²SCAN", "program": "dft", "known_error": "In our tests on 21 metals, its reflectance near 633 nm missed the measured one by 4 percentage points in the median, but by 19 to 28 in copper, TiN and AuAl₂, and in an earlier test by 38 in VN."}, "notes": ["The spectrum is that of independent particles, without local fields or spin–orbit coupling. The free electrons' damping isn't calculated, but taken as 0.1 eV. The transitions between bands are smeared by 0.1 eV, and their lifetimes, which would smooth peaks and dips, are left out.", "A reflectance is a flat surface's at normal incidence, and the colour is that of its mirror reflection in daylight. They and ε are means over polarisations. The film is free-standing and has that mean ε, and the sunlight is AM1.5G. The sphere is far smaller than the wavelength, and a value for a range is a mean over photon energy.", "The lowest plasmon is taken as the first energy at which ε₁ rises through zero with an ε₂ under 2, or under 5 if that zero is sharp. The strongest peak of energy loss can lie far higher. Over 8 eV ε₁ often grazes zero, so the plasmon can be many eV wide, and another zero could have counted. Its energy hasn't been tested against measurement.", "The remaining notes are on the crystal's structure and ground state.", "r²SCAN puts the magnetic metals Cr, Fe and Co too low in energy beside many of their compounds, so one that has been made can seem unstable, most of all where that element is among its competing phases."], "structure": {"cell": {"a": 6.186}, "sites": [["Ti", "4a", 0, 0, 0], ["Ta", "4b", 0.5, 0.5, 0.5], ["Cr", "4c", 0.25, 0.25, 0.25], ["Ir", "4d", 0.75, 0.75, 0.75]], "relaxed_in": "r²SCAN", "starting_structure": "a calculated one from the Alexandria database"}, "values": {"unscreened_plasma_energy_of_free_electrons_eV": 3.01, "lowest_plasmon_eV": 14.95, "interband_onset_eV": null, "reflectance_percent": {"450 nm": 62, "550 nm": 61, "633 nm": 65, "650 nm": 65}, "permittivity_at_633_nm": {"ε1": 4.2, "ε2": 47}, "interband_ε2": {"0.5 eV": 32, "0.75 eV": 37, "1 eV": 29, "1.25 eV": 37, "1.5 eV": 50, "2 eV": 44, "3 eV": 23, "5 eV": 14}, "colour_CIELAB": {"L*": 83, "a*": 2, "b*": 1, "C*": 2}, "sunlight_absorbed_by_an_opaque_piece_percent": 39, "daylight_through_a_10_nm_film_percent": 11, "absorption_of_a_small_sphere_in_water_um2_per_um3": {"400 to 700 nm": 8.4, "700 to 1350 nm": 2.3}, "mean_interband_ε2_from_800_to_2500_nm": 37}, "ground_state": {"method": "r²SCAN", "program": "dft", "energy_above_hull_meV_per_atom": 55, "magnetic_order": "none"}, "notes_on_the_results": {"notes": ["The mean ε₁ first rises through zero at 0.38 eV, but with an ε₂ of 37 that is too damped to count as a plasmon. The lowest zero that is sharp, or has little loss, is the plasmon at 14.95 eV.", "Up to 8 eV, the mean ε₂ of the transitions between bands has local peaks of 41 at 0.7 eV, 51 at 1.5 eV and 17 at 5.3 eV. It is already over 1 at 0.3 eV, the lowest energy that is looked at, so no onset is given. A clear window, in which it stays under 1 just above the plasmon, is looked for only where the plasmon lies under 5 eV.", "Between 0.5 and 5 eV, a small sphere of it in water absorbs with its most prominent peak at 4.08 eV, where its cross-section for each volume is 36 μm² per μm³ and ε is −1.2 + 12i. The sphere's plasmon needs ε₁ near −3.5 and a small ε₂."]}, "run_times": {"this_property": ["r²SCAN single point with independent-particle optics (4 atoms, 1,024 k-points, 68 bands, k·p interpolation between the k-points): 28 s on 4 vCPUs (AMD EPYC)."]}}